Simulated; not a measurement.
{"formula": "BaCu2GeSeS3", "space_group": "P1", "property": "lattice thermal conductivity", "of": {"temperature_K": 300}, "method": {"name": "harmonic phonons by finite displacements in r²SCAN", "program": "Our DFT code for the forces and phonopy 4.13 for the interpolation, with our own scripts for the force constants and sums", "known_error": "In our tests of r²SCAN, 11 of 136 crystals with a measured structure had an imaginary mode, and in 7 crystals whose lowest mode was at 20i to 73i cm⁻¹, VASP's lay within 9 cm⁻¹ of it."}, "notes": ["Wavevectors q are in the reciprocal axes of the conventional cell.", "The remaining notes are on the crystal's structure and ground state.", "r²SCAN puts Cu's and Ag's filled d levels too high, so such a compound's gap is typically 0.6 to 1.1 eV too narrow, and can close."], "caution": "Some of these results are doubtful; see the notes after them.", "values": {"conductivity_W_per_m_K": null}, "structure": {"cell": {"a": 6.283, "b": 6.287, "c": 6.332, "alpha": 60.86, "beta": 80.69, "gamma": 61.14}, "sites": [["Ba", "1a", 0, 0, 0], ["Cu", "1a", 0.3333, 0.4901, 0.6599], ["Cu", "1a", 0.6691, 0.4962, 0.3522], ["Ge", "1a", 0.5043, 0.9819, 0.513], ["Se", "1a", 0.4884, 0.3818, 0.1643], ["S", "1a", 0.1747, 0.9377, 0.5024], ["S", "1a", 0.5076, 0.0394, 0.8345], ["S", "1a", 0.8398, 0.6135, 0.5195]], "relaxed_in": "r²SCAN", "starting_structure": "a calculated one from the Open Quantum Materials Database"}, "ground_state": {"method": "r²SCAN", "program": "our DFT code", "energy_above_hull_meV_per_atom": 49, "magnetic_order": "none"}, "notes_on_the_results": {"notes": ["No conductivity was calculated, since the Boltzmann equation needs every phonon to be real.", "There are imaginary modes at 3 of the 8 wavevectors that were calculated. The lowest calculated mode is 27i cm⁻¹ at q = (1/2, 0, 1/2). It has 84% of its kinetic energy on Cu. Cu moves furthest. So the crystal would distort at 0 K, unless zero-point motion prevents it. Heat can make such a structure stable, which harmonic phonons can't show."]}, "run_times": {"this_property": ["Our DFT code, r²SCAN single point, 226 runs: from 13 s (8 atoms, 384 k-points) to 84 s (16 atoms, 192 k-points) on 16 vCPUs, summing to 1.7 h.", "Our DFT code, r²SCAN DFPT permittivity and Born charges with their ground state (8 atoms, 6×6×6 k-mesh, further k-points of its own for the field's response): 2.8 min on 16 vCPUs (Intel Xeon).", "phonopy, phonon spectrum and thermal properties from given force constants (8 atoms): 3 s on 4 vCPUs (AMD EPYC).", "phonopy, phonon density of states from given force constants (8 atoms): 2 s on 4 vCPUs (AMD EPYC).", "Together these used 27 vCPU-hours."]}}